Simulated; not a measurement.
{"formula": "Sc2Ni4Ga3", "space_group": "Cmce", "property": "electric field gradients and quadrupole couplings", "method": {"name": "r²SCAN", "program": "our DFT code", "known_error": "In our tests on 74 crystals, 83 quadrupole couplings of various elements lay typically 10% from the measured ones, and within 25% four times in five, though small ones can be far off."}, "notes": ["The gradients are for atoms at rest. Vzz is the tensor's principal value of largest size. A coupling is the size of eQVzz/h, for the isotope's tabulated quadrupole moment Q (Stone, IAEA, INDC(NDS)-0833, 2021). A site's number counts its element's sites in the structure's order."], "caution": "Some of these results are doubtful; see the notes after them.", "values": {"sites": {"Sc": {"Vzz_1e21_V_per_m2": 2.54, "asymmetry": 0.14, "isotope": "45Sc", "quadrupole_coupling_size_MHz": 13.5, "highest_NQR_line_MHz": 2.89}, "Ni1": {"Vzz_1e21_V_per_m2": 3.56, "asymmetry": 0.08, "isotope": "61Ni", "quadrupole_coupling_size_MHz": 13.9, "highest_NQR_line_MHz": 6.98}, "Ni2": {"Vzz_1e21_V_per_m2": 1.55, "asymmetry": 0.36, "isotope": "61Ni", "quadrupole_coupling_size_MHz": 6.07, "highest_NQR_line_MHz": 3.1}, "Ga1": {"Vzz_1e21_V_per_m2": -5.04, "asymmetry": 0.86, "Vzz_axis": "at 35° to its shortest bond (to Ni)", "isotope": "69Ga", "quadrupole_coupling_size_MHz": 20.9, "highest_NQR_line_MHz": 11.6}, "Ga2": {"Vzz_1e21_V_per_m2": 4.46, "asymmetry": 0.3, "Vzz_axis": "at 90° to its shortest bond (to Ni)", "isotope": "69Ga", "quadrupole_coupling_size_MHz": 18.4, "highest_NQR_line_MHz": 9.36}}}, "structure": {"cell": {"a": 5.138, "b": 14.412, "c": 6.891}, "sites": [["Sc", "8f", 0, 0.1025, 0.4106], ["Ni", "8e", 0.25, 0.4299, 0.25], ["Ni", "8f", 0, 0.1709, 0.013], ["Ga", "4a", 0, 0, 0], ["Ga", "8e", 0.25, 0.2623, 0.25]], "relaxed_in": "r²SCAN", "starting_structure": "a calculated one from the Alexandria database"}, "ground_state": {"method": "r²SCAN", "program": "our DFT code", "energy_above_hull_meV_per_atom": 40, "magnetic_order": "none"}, "notes_on_the_results": {"notes": ["By Löwdin's projections, Ga1's p orbital along the axis of Vzz holds 0.97 electrons, and the two across it 0.98 each on average; Ga2's p orbital along the axis of Vzz holds 0.77 electrons, and the two across it 0.93 each on average. These counts move charge from anions to cations, so they compare only between sites with like neighbours, and to about 0.03 electron. In our tests an imbalance of under 0.2 electron followed the gradient poorly.", "The gradient at Ni1 and Ni2 is less sure than the known error says. In our repeats of gradients over 0.3 × 10²¹ V/m² that passed our other checks, our DFT code's and VASP's sizes differed by over a quarter at 17 of 48 sites of Ni and 12 of 44 of Ir, against 4% of all others.", "At Sc, Ni1 and Ni2, a coarser mesh of k-points may change the gradient by up to a quarter, or by 0.04 × 10²¹ V/m² where it is small.", "Where the asymmetry is near 1, Vzz's sign and axis say little."]}, "run_times": {"this_property": ["Our DFT code, r²SCAN single point with electric field gradients, 2 runs (18 atoms): 20 s (360 k-points) and 33 s (756 k-points) on 16 vCPUs (AMD EPYC).", "Our DFT code, r²SCAN single point (18 atoms, 360 k-points): 31 s on 16 vCPUs (AMD EPYC).", "Together these used 22 vCPU-minutes."]}}